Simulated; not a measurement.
{"formula": "NaSrScF6", "space_group": "P-31c", "property": "spin–orbit splittings at the band edges", "method": {"name": "r²SCAN with spin–orbit coupling", "program": "dft", "known_error": "In our tests on 11 semiconductors with no atom heavier than tellurium, r²SCAN's split-off energies were typically 5% under the measured ones (in Carrier and Wei, arXiv:cond-mat/0403409), while its gaps are usually too narrow, and its spin splittings have had only one test against measurement (Sakano et al., arXiv:1205.3005)."}, "notes": ["The bands, and so the gap, were made self-consistent with spin–orbit coupling, with no atom moved.", "The crystal has an inversion, which with time reversal keeps every level twofold, so no band's spins are split.", "Coordinates of k are in the reciprocal axes of the conventional cell.", "The remaining notes are on the crystal's structure and ground state.", "The gap of a halide in r²SCAN is typically 25 to 35% too narrow, by our tests."], "values": {"r²SCAN_gap_without_the_coupling_eV": 7.91, "r²SCAN_gap_with_the_coupling_eV": 7.91, "valence_top_at": "near k = (0.33, 0, 0)", "conduction_bottom_at": "Γ", "valence_spin_splitting_meV": 0, "valence_spin_splitting_coefficient_α_eV_Å": 0, "conduction_spin_splitting_meV": 0, "conduction_spin_splitting_coefficient_α_eV_Å": 0}, "structure": {"cell": {"a": 5.619, "c": 10.177}, "sites": [["Na", "2c", "1/3", "2/3", 0.25], ["Sr", "2b", 0, 0, 0], ["Sc", "2d", "2/3", "1/3", 0.25], ["F", "12i", 0.0335, 0.3693, 0.6394]], "relaxed_in": "r²SCAN", "starting_structure": "a calculated one from the Alexandria database"}, "ground_state": {"method": "r²SCAN", "program": "dft", "energy_above_hull_meV_per_atom": 33, "magnetic_order": "none"}, "notes_on_the_results": {"notes": ["Without the coupling, neither edge is a threefold level that lies clear of the other bands, so no split-off energy is given."]}, "run_times": {"this_property": ["r²SCAN+SOC single point with band energies (18 atoms, 48 k-points, with a search for the band edges over many further k-points): 6 s on 16 vCPUs (AMD EPYC)."]}}